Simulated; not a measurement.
{"conductor": "WC (WC type)", "space_group": "P-6m2 (187)", "shape": "a free-standing wire along [10-10]", "atoms_in_the_bare_cut's_repeat": "W4C4", "nominal_diameter_nm_at_r²SCAN's_lattice": 0.46, "series": ["The wires of WC (WC type) along [10-10]"], "about": "The ballistic conductance counts the channels that are open along the current, with the atoms at rest. It's the most that this perfect periodic structure could pass, with ideal contacts, and isn't a resistivity: a real line conducts far less once it's longer than a mean free path, and roughness can scatter its surface's states most.", "method": "Plane-wave PAW DFT in VASP, in r²SCAN, PBEsol, RPBE and PBEsol+SOC, at 450 eV, with the datasets C and W_sv, about 11 Å of vacuum and no dipole correction. The structure is r²SCAN's, and in PBEsol and RPBE it's scaled evenly to that method's own bulk volume, without being relaxed again. PBEsol+SOC adds spin–orbit coupling to PBEsol's converged potential, without further self-consistency. The self-consistent run, which gives the work function, has a Gaussian smearing of 0.06 eV, and k-points that span 60 Å or more. In its fixed potential we took the bands and their slopes at 76 k-points in r²SCAN, on a mesh that is 6 times as fine near the Fermi level. Our own script then continued each level linearly across its cell of that mesh, found the chemical potential at 300 K, and averaged the number of open channels over the electrons' energies. The bulk's values are calculated likewise, along the same direction. The nominal diameter and cross-section are those of a cylinder that holds the conductor's atoms at the bulk's mean volume for an atom. The excess energy is at 0 K, over as much of the bulk crystal as its atoms make. 1 fΩ m² is 10⁻¹⁵ Ω m², and one quantum is 77.5 µS.", "structure_found_by": "Of the round cuts of about this diameter through the crystal, we took the one that breaks the fewest bonds for its girth and keeps near the formula, by a count of bonds and not by DFT. It keeps r²SCAN's bulk lattice along its axis, in the shortest repeat. PBEsol relaxed all its atoms, both as cut and from a shaken start with no symmetry. The shaken one ended 0.582 eV lower, and r²SCAN then relaxed that. Longer repeats and other packings weren't searched, so it needn't be the lowest form, and a real wire might reconstruct or break up. r²SCAN's relaxation has 0.1 eV of smearing, and k-points that span 40 Å or more. With those it also tried a start with parallel moments and one with mixed signs. No moment of 0.1 μB stayed that lowers the cell by 3 meV, so the final runs start with no spin. r²SCAN was also searched again with its final run's settings, from parallel and mixed moments, and the lowest settled state is taken if it's over 3 meV lower, in that method alone and with no further relaxation.", "tests": "Our sums gave free electrons' exact conductance within 1% in one, two and three dimensions, but they can miscount at a node or a small gap, usually upwards, unless the mesh there is very fine. Several metals' bulk conductances are within about 1% of those that a second code, our DFT code, gave by another method, and CoSi's and CuAl2's within 3%. A finer mesh moved most tested bulks' by at most about 1%. In six wires, of Cu, Ru, Mo, NiAl, CoSi and NbAs, a cutoff of 600 eV, 5 Å more vacuum or denser k-points in the self-consistent run moved r²SCAN's conductance by at most 1.3%, its excess energy by 0.2% and its work function by 0.09 eV (2%). Two other settings matter more. ", "lab_check": "The conductance hasn't been checked against measurements. The work functions missed our check, on 24 clean faces of ten elements, in films of 1.5 nm or more, against Derry, Kern and Worth's recommended values (as arXiv:1902.07811 quotes them). On average r²SCAN's were 0.28 eV (5.9%) off, PBEsol's 0.20 eV (4.2%) and RPBE's 0.41 eV (8.7%), mostly too low, where our mark was 5%. Their changes between faces were 38 to 43% off, against a mark of 35%, though about 89% had the right sign.", "doubts": ["Some of these results are doubtful; see the notes after them."], "results": {"r²SCAN": {"ballistic_conductance_along": {"[10-10]": {"in_quanta_of_2e2_over_h": 0.0, "per_area_of_the_cross_section_per_fOhm_m2": 0.0, "the_bulk's_per_fOhm_m2": 0.264, "over_the_bulk's": 0.0001, "quanta_with_the_chemical_potential_shifted_by_eV": {"-0.2": 0.0363, "-0.1": 0.0008, "+0.1": 0.001, "+0.2": 0.0474}, "conductivity_over_the_bulk's_if_all_states_had_one_lifetime": 0.0}}, "gap_eV": 0.59, "density_of_states_at_the_chemical_potential_per_eV_and_atom_of_the_conductor": 0.0, "the_bulk's_density_of_states": 0.135, "work_function_eV": 5.06, "excess_energy_eV_per_atom": 2.157, "excess_energy_per_nominal_surface_J_m2": 3.79}, "PBEsol": {"lengths_scaled_by": 0.9952, "ballistic_conductance_along": {"[10-10]": {"in_quanta_of_2e2_over_h": 0.0012, "per_area_of_the_cross_section_per_fOhm_m2": 0.0005, "the_bulk's_per_fOhm_m2": 0.303, "over_the_bulk's": 0.0018, "quanta_with_the_chemical_potential_shifted_by_eV": {"-0.2": 0.725, "-0.1": 0.0231, "+0.1": 0.0311, "+0.2": 0.606}, "conductivity_over_the_bulk's_if_all_states_had_one_lifetime": 0.0005}}, "gap_eV": 0.4, "density_of_states_at_the_chemical_potential_per_eV_and_atom_of_the_conductor": 0.0011, "the_bulk's_density_of_states": 0.15, "work_function_eV": 5.04, "excess_energy_eV_per_atom": 2.333, "excess_energy_per_nominal_surface_J_m2": 4.14}, "RPBE": {"lengths_scaled_by": 1.0065, "ballistic_conductance_along": {"[10-10]": {"in_quanta_of_2e2_over_h": 0.0009, "per_area_of_the_cross_section_per_fOhm_m2": 0.0004, "the_bulk's_per_fOhm_m2": 0.275, "over_the_bulk's": 0.0015, "quanta_with_the_chemical_potential_shifted_by_eV": {"-0.2": 0.606, "-0.1": 0.0175, "+0.1": 0.0234, "+0.2": 0.534}, "conductivity_over_the_bulk's_if_all_states_had_one_lifetime": 0.0004}}, "gap_eV": 0.42, "density_of_states_at_the_chemical_potential_per_eV_and_atom_of_the_conductor": 0.0008, "the_bulk's_density_of_states": 0.151, "work_function_eV": 4.89, "excess_energy_eV_per_atom": 1.889, "excess_energy_per_nominal_surface_J_m2": 3.28}, "PBEsol+SOC": {"lengths_scaled_by": 0.9952, "ballistic_conductance_along": {"[10-10]": {"in_quanta_of_2e2_over_h": 0.0012, "per_area_of_the_cross_section_per_fOhm_m2": 0.0006, "the_bulk's_per_fOhm_m2": 0.298, "over_the_bulk's": 0.0019, "quanta_with_the_chemical_potential_shifted_by_eV": {"-0.2": 0.738, "-0.1": 0.0244, "+0.1": 0.0331, "+0.2": 0.62}, "conductivity_over_the_bulk's_if_all_states_had_one_lifetime": 0.0005}}, "gap_eV": 0.39, "density_of_states_at_the_chemical_potential_per_eV_and_atom_of_the_conductor": 0.0011, "the_bulk's_density_of_states": 0.156}}, "agreement_on_the_conductance_per_area": {"[10-10]": {"range_across_methods_as_percent_of_their_mean": 146, "it_is": "below the bulk's in every method"}}, "inside_the_wire": {"about": "In r²SCAN.", "a_bond_joins_atoms_of_the_ideal_cut_within_A": 2.64, "percent_of_the_bulk's_bonds_lost": 50, "mean_change_in_a_bond's_length_percent": -0.6, "widest_distance_across_between_nuclei_A": 4.4, "percent_of_atoms_that_lost_a_bond": 100}, "structure_in_r²SCAN": {"repeat_A": [[5.0513, 0.0, 0.0]], "currents'_directions": {"[10-10]": [1.0, 0.0, 0.0]}, "atoms_A": [["W", -0.203, 4.216, 5.955], ["W", 2.322, 3.508, 7.32], ["C", 3.575, 2.733, 5.587], ["C", 3.554, 5.315, 5.012], ["C", 1.029, 2.409, 8.264], ["C", 1.049, 4.99, 7.688], ["W", 2.38, 3.888, 4.708], ["W", -0.146, 3.836, 8.567]]}, "notes_on_the_results": {"doubts": ["An atom moved by 0.9 Å from the ideal cut, so this has partly rebuilt itself, and may no longer have the named faces or the crystal's packing.", "In r²SCAN, PBEsol, RPBE and PBEsol+SOC it has a gap, so only thermal carriers conduct, and their number is very unsure, as these functionals usually underestimate gaps. The work function is then counted from within that gap."]}, "run_times": ["r²SCAN relaxation of a bulk crystal, in VASP, 2 runs (2 atoms): 16 to 41 s each on 16 vCPUs (AMD EPYC, Intel Xeon).", "r²SCAN bands of a bulk crystal, in VASP (2 atoms): 1,062 s on 16 vCPUs (AMD EPYC).", "PBEsol relaxation of a bulk crystal, in VASP, 2 runs (2 atoms): 11 to 50 s each on 16 vCPUs (AMD EPYC, Intel Xeon).", "PBEsol bands of a bulk crystal, in VASP (2 atoms): 257 s on 16 vCPUs (AMD EPYC).", "RPBE relaxation of a bulk crystal, in VASP, 2 runs (2 atoms): 10 to 38 s each on 16 vCPUs (AMD EPYC, Intel Xeon).", "RPBE bands of a bulk crystal, in VASP (2 atoms): 310 s on 16 vCPUs (AMD EPYC).", "PBEsol bands with spin–orbit coupling of a bulk crystal, in VASP (2 atoms): 1,563 s on 16 vCPUs (AMD EPYC).", "PBEsol relaxation of a wire, in VASP, 2 runs (8 atoms): 245 to 341 s each on 16 vCPUs (AMD EPYC, Intel Xeon).", "r²SCAN relaxation of a wire, in VASP (8 atoms): 164 s on 16 vCPUs (AMD EPYC).", "r²SCAN single point of a wire, in VASP, 4 runs (8 atoms): 101 to 350 s each on 16 vCPUs (AMD EPYC, Intel Xeon).", "r²SCAN bands of a wire, in VASP (8 atoms): 617 s on 16 vCPUs (AMD EPYC).", "r²SCAN single point of a bulk crystal, in VASP (2 atoms): 114 s on 16 vCPUs (AMD EPYC).", "PBEsol bands of a wire, in VASP (8 atoms): 195 s on 16 vCPUs (AMD EPYC).", "PBEsol single point of a bulk crystal, in VASP (2 atoms): 26 s on 16 vCPUs (Intel Xeon).", "RPBE bands of a wire, in VASP (8 atoms): 287 s on 16 vCPUs (Intel Xeon).", "RPBE single point of a bulk crystal, in VASP (2 atoms): 47 s on 16 vCPUs (AMD EPYC).", "PBEsol bands with spin–orbit coupling of a wire, in VASP (8 atoms): 813 s on 16 vCPUs (AMD EPYC)."]}